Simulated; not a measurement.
{"material": "A free film of polar orthorhombic (Pca2₁) Hf0.5Zr0.5O2 with (010) faces, 6 layers of cations thick, at its crystal's own lattice, with 2 × (O replaced by NH) on each face of the cell", "series": ["A free film of polar orthorhombic (Pca2₁) Hf0.5Zr0.5O2 with (010) faces, 6 layers of cations thick, at its crystal's own lattice, with both faces ended alike. What changes is the ending.", "A free film of a compound in the phase polar orthorhombic (Pca2₁) with (010) faces, 6 layers of cations thick, at its crystal's own lattice, with 2 × (O replaced by NH) on each face of the cell. What changes is the compound.", "A free film of Hf0.5Zr0.5O2 with faces that come from the fluorite cube's {100}, 6 layers of cations thick, at its crystal's own lattice, with 2 × (O replaced by NH) on each face of the cell. What changes is the phase and its face.", "A free film of polar orthorhombic (Pca2₁) Hf0.5Zr0.5O2 with (010) faces, 6 layers of cations thick, at its crystal's own lattice, with n × (O replaced by NH) on each face of the cell. What changes is the number n."], "method": "Plane-wave PAW DFT in VASP 6.6.1, with static nuclei and a 600 eV cutoff, on a neutral periodic film of Zr6Hf6O20N4H4 with 14 Å of vacuum and a dipole correction. It was cut from the crystal's r²SCAN+rVV10 structure (indexed on a cell of 5.248, 5.039 and 5.061 Å at 90.0°, 90.2° and 90.0°), with a face of 5.061 × 5.248 Å at 90.2°. Hf and Zr fill alternate planes, which cross the film. Energies are on a 2×2 k-mesh that is shifted off Γ. Levels are on a 2×2 one with Γ, which can miss a band's edge, and so are HSE06's energies, as differences from r²SCAN+rVV10's. One-shot HSE06 is HSE06's energy and levels on r²SCAN+rVV10's orbitals, without self-consistency. There is no vibrational energy, substrate or electrode. The learned potential PET-MAD, with an electrostatic term of ours, relaxed 601 arrangements of a face on 1 cut of the crystal, with the inside held, and then 47 whole films. It also relaxed 16 starts made from the forms that like films take at another thickness or strain, in a smaller cell or in a like compound, or from its own with Hf and Zr exchanged. This film comes from such a start. With steps from PET-MAD, r²SCAN+rVV10 relaxed 4 structures, and this is the lowest that keeps the phase. The others ended +0.02, +0.15 and +0.17 eV from it. No larger cell was searched, and no other phase unless this film or a like one fell into it. Every atom was free, with no symmetry. The other functionals' values are single points on that structure and on its crystal's. By our own marks, a film keeps its phase if at most a twentieth of its middle layers' bonds break, as few are new, and as vectors they lie within 0.35 Å of the crystal's on average. A bond that moves by over 1.2 Å counts as broken.", "known_errors": ["We have no measured energy for this sort of ending.", "The crystals' ionisation energies in HSE06, one-shot or self-consistent, against 9 from photoemission on oxides and GaN: 7% off on average (our mark is 10%), and 3 are too large in size; the changes between them are 71% off (mark 50%), and 24 of 27 go the right way. This missed our marks.", "A search with twice the effort, from another seed, found a lower form, by over 0.02 J/m², in 3 of 34 films with an ending or moved ions that keep their phase. The largest gain was 0.09 J/m², or 8% of their mean surface energy.", "The records give the forms so found, but a film with no such start may have missed as much.", "With hydrogen on the faces, the levels depend on which of several nearly tied arrangements is lowest. In 33 of our first 94 watered films with several forms, those within 0.1 eV of each other differed by over 0.5 eV in the vacuum's step, and by up to 1.9 eV, or 30% of an ionisation energy.", "In PBEsol, Quantum ESPRESSO's energies for each area differ from VASP's by 1.1% on average, in 82 of our bare films.", "On average over the 306 of our bare Hf0.5Zr0.5O2 films that had both, one-shot HSE06 differs from self-consistent HSE06 by 0.2% in the energy for each area, +0.05 eV (+0.6%) in the ionisation energy and +0.13 eV (+2.4%) in the gap."], "doubts": ["Some of these results are doubtful; see the notes after them."], "thickness_at_the_crystal's_density_nm": 1.51, "r²SCAN+rVV10_phase": "Of the 40 bonds that its middle has as cut, it has broken 0, and it has made 0 new. As vectors they lie 0.07 Å from the crystal's. The coordination there is 6.8. So it keeps its phase.", "energies": {"about": "The film's energy over that of its crystal and the gases, for the area of its two faces, so it's their mean. The cell takes up 4 NH3 and gives off 4 H2O, as free molecules at 0 K.", "surface_energy_J_per_m2": {"r²SCAN+rVV10": 3.294, "r²SCAN": 3.09, "PBEsol": 2.747, "LDA": 2.935, "one-shot HSE06": 2.826, "HSE06": 2.821, "spread_as_percent_of_the_main_value": 17}, "the_compound's_usual_phase": "monoclinic (P2₁/c)", "the_film's_energy_over_that_phase's_crystal_and_the_gases_meV_per_cation": {"r²SCAN+rVV10": 949.0, "r²SCAN": 908.4, "PBEsol": 814.4, "LDA": 854.3, "one-shot HSE06": 847.1, "HSE06": 845.9}, "its_own_crystal's_part_of_that_meV_per_cation": {"r²SCAN+rVV10": 38.7, "r²SCAN": 54.6, "PBEsol": 55.2, "LDA": 43.3, "one-shot HSE06": 66.1, "HSE06": 66.5}, "coverage": "7.53 × (O replaced by NH) per nm²", "energy_of_the_change_from_the_bare_film_eV": {"for": "each (O replaced by NH)", "r²SCAN+rVV10": 0.906, "r²SCAN": 0.936, "PBEsol": 0.781, "LDA": 0.755, "one-shot HSE06": 0.823, "HSE06": 0.823, "methods_agree_on_the_sign": "yes"}}, "r²SCAN+rVV10_stress": {"about": "The film's stress beyond its crystal's, as the mean of its two faces. It's positive where a face would shrink, and x is along the cell's first axis.", "surface_stress_N_per_m": {"xx": -5.56, "yy": -0.72, "xy": -0.11}}, "r²SCAN+rVV10_polarisation": {"cations'_mean_shift_against_the_anions_along_x_y_and_the_normal_A": {"in_the_crystal": [-0.288, 0.015, 0.0], "in_the_film's_middle": [-0.313, 0.014, 0.0]}, "about_that_shift": "The film's is the crystal's, plus the mean change in each middle cation's offset from the centre of the 8 anions that are its nearest in the unstrained crystal.", "that_shift_in_the_middle_along_the_crystal's_as_percent_of_it": 109}, "levels_eV": {"the_top's_vacuum_over_the_bottom's": {"r²SCAN+rVV10": 0.02, "r²SCAN": 0.02, "PBEsol": 0.02, "LDA": 0.02, "HSE06": 0.02}, "about_the_edges": "Against the vacuum beside each face. The film's own edges are its last filled and first empty levels, wherever in the film they lie. The crystal's edges are those of the bulk, placed by the mean potential at the middle layers' cations, so they leave out surface states and confinement.", "the_film's_own_edges": {"r²SCAN+rVV10": {"top": {"ionisation_energy": 5.65, "electron_affinity": 1.93}, "bottom": {"ionisation_energy": 5.62, "electron_affinity": 1.91}, "gap": 3.71}, "one-shot HSE06": {"top": {"ionisation_energy": 6.27, "electron_affinity": 1.58}, "bottom": {"ionisation_energy": 6.25, "electron_affinity": 1.56}, "gap": 4.7}, "HSE06": {"top": {"ionisation_energy": 6.24, "electron_affinity": 1.6}, "bottom": {"ionisation_energy": 6.21, "electron_affinity": 1.58}, "gap": 4.63}}, "the_crystal's_edges": {"r²SCAN+rVV10": {"top": {"ionisation_energy": 6.22, "electron_affinity": 1.64}, "bottom": {"ionisation_energy": 6.19, "electron_affinity": 1.62}, "gap": 4.57}, "one-shot HSE06": {"top": {"ionisation_energy": 6.97, "electron_affinity": 1.17}, "bottom": {"ionisation_energy": 6.95, "electron_affinity": 1.15}, "gap": 5.8}, "HSE06": {"top": {"ionisation_energy": 6.89, "electron_affinity": 1.18}, "bottom": {"ionisation_energy": 6.87, "electron_affinity": 1.16}, "gap": 5.71}}, "change_in_the_crystal's_ionisation_energy_from_the_bare_film_as_the_faces'_mean": {"r²SCAN+rVV10": -1.52, "one-shot HSE06": -1.52, "HSE06": -1.59, "methods_agree_on_the_sign": "yes"}}, "r²SCAN+rVV10_structure": {"about": "Coordinations are Hoppe's effective ones, with their weighted bond lengths. An anion's charge is Bader's, with its hydrogens'. A face's anions are those down to 1.2 Å under its outer layer of cations.", "space_group_within_0.05_A": "P1", "its_cut_leaves_two_like_faces": true, "the_crystal": {"coordination": 6.8, "bond_A": 2.139, "bader_charge_e": 2.67, "anions": ["4 O on 3 cations at 2.11 Å, -1.33 e", "4 O on 4 cations at 2.18 Å, -1.34 e"]}, "layers_of_cations_from_the_top": {"coordination": [5.6, 6.7, 6.8, 6.8, 6.7, 5.6], "bond_A": [2.1, 2.147, 2.144, 2.143, 2.147, 2.102], "bader_charge_e": [2.5, 2.62, 2.67, 2.67, 2.62, 2.5]}, "spacings_between_them_A": [2.184, 2.693, 2.326, 2.691, 2.187], "their_changes_from_the_crystal's_percent": [-6.8, -0.1, -0.7, -0.1, -6.7], "each_face's_anions_and_any_foreign_ones_inside": {"top": ["1 NH2 on 2 cations at 2.28 Å, -0.61 e", "1 O on 2 cations at 2.00 Å, -1.28 e", "2 O on 4 cations at 2.21 Å, -1.38 e"], "bottom": ["1 NH2 on 2 cations at 2.28 Å, -0.62 e", "1 O on 2 cations at 2.00 Å, -1.28 e", "2 O on 4 cations at 2.21 Å, -1.38 e"], "inside": ["2 N on 4 cations at 2.10 Å, -1.63 e"]}, "cell_A": [[5.061, 0.0, 0.0], [-0.019, 5.248, 0.0], [0.0, 0.0, 30.6]], "fractional_positions": {"H": "0.3635 0.7793 0.7711; 0.6523 0.6377 0.7646; 0.8046 0.1313 0.2367; 0.0895 0.2780 0.2289", "N": "0.4925 0.7087 0.7489; 0.4866 0.7552 0.6575; 0.9895 0.2629 0.3426; 0.9665 0.2033 0.2518", "O": "0.9970 0.7644 0.7355; 0.4933 0.2636 0.6766; 0.9947 0.2482 0.6739; 0.9865 0.7622 0.6526; 0.6164 0.1330 0.5958; 0.1240 0.3821 0.5955; 0.1249 0.8828 0.5691; 0.6217 0.6322 0.5684; 0.4943 0.2722 0.5074; 0.9981 0.2496 0.5073; 0.4944 0.7720 0.4930; 0.9980 0.7494 0.4929; 0.6213 0.1304 0.4321; 0.1239 0.3801 0.4307; 0.1203 0.8786 0.4053; 0.6196 0.6304 0.4042; 0.4886 0.2598 0.3477; 0.4954 0.7757 0.3263; 0.9979 0.7516 0.3239; 0.4603 0.2928 0.2650", "Zr": "0.7408 0.9495 0.6981; 0.7340 0.4729 0.6261; 0.7476 0.9767 0.5380; 0.7463 0.4780 0.4617; 0.7490 0.9784 0.3747; 0.7342 0.4566 0.3025", "Hf": "0.2362 0.5573 0.6970; 0.2474 0.0429 0.6262; 0.2466 0.5444 0.5383; 0.2478 0.0454 0.4625; 0.2373 0.5471 0.3736; 0.2376 0.0649 0.3030"}}, "notes_on_the_results": {"doubts": ["The bare film that its change counts from is only metastable, 0.40 J/m² over one that has left the phase, in r²SCAN+rVV10."]}, "run_times": ["a crystal's r²SCAN+rVV10 relaxation in VASP, with steps from PET-MAD, 2 runs (12 atoms): 255 to 281 s each on 16 vCPUs (AMD EPYC, Intel Xeon).", "a search of the faces with the learned potential PET-MAD, 5 runs (36 to 40 atoms): 166 to 442 s each on 16 vCPUs (AMD EPYC, Intel Xeon).", "a film's r²SCAN+rVV10 relaxation in VASP, with steps from PET-MAD, 9 runs (36 to 40 atoms): 579 to 1,579 s each on 16 vCPUs (AMD EPYC, Intel Xeon).", "relaxations with the learned potential PET-MAD, 10 runs (36 to 40 atoms): 22 to 117 s each on 8 vCPUs (AMD EPYC, Intel Xeon).", "a film's single points in VASP, in r²SCAN+rVV10, r²SCAN, PBEsol and the LDA, with Bader's charges by critic2, 2 runs (36 to 40 atoms): 504 to 685 s each on 16 vCPUs (Intel Xeon).", "a film's one-shot HSE06 single point in VASP, after one in r²SCAN+rVV10, 2 runs (36 to 40 atoms): 392 to 397 s each on 16 vCPUs (AMD EPYC, Intel Xeon).", "a film's HSE06 single point in VASP, after one in r²SCAN+rVV10, 2 runs (36 to 40 atoms): 1,589 to 3,390 s each on 32 vCPUs (AMD EPYC).", "a crystal's single points in VASP, in r²SCAN+rVV10, r²SCAN, PBEsol and the LDA, with Bader's charges by critic2 (12 atoms): 218 s on 8 vCPUs (AMD EPYC).", "a crystal's one-shot HSE06 single point in VASP, after one in r²SCAN+rVV10, 3 runs (12 atoms): 122 to 210 s each on 8 vCPUs (AMD EPYC).", "a crystal's HSE06 single point in VASP, after one in r²SCAN+rVV10 (12 atoms): 890 s on 16 vCPUs (AMD EPYC).", "a crystal's single points in VASP, in r²SCAN+rVV10, r²SCAN, PBEsol and the LDA, with Bader's charges by critic2, 2 runs (12 atoms): 169 to 322 s each on 16 vCPUs (AMD EPYC).", "a crystal's HSE06 single point in VASP, after one in r²SCAN+rVV10, 2 runs (12 atoms): 929 to 1,161 s each on 32 vCPUs (AMD EPYC).", "a molecule's r²SCAN+rVV10 relaxation in VASP, and its single points in the other functionals, 2 runs (3 to 4 atoms): 344 to 457 s each on 16 vCPUs (AMD EPYC, Intel Xeon)."]}